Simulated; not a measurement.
{"series": "cyclo[CCCHCH(O)CH]* → CHCCCHCHO*, on the clean faces of conductors", "what_changes": "the face", "about": "These values are gathered from the members' own records, and the series may have further members that aren't given here. A pair of members is compared in the methods that have both. The methods disagree on it if two put it in opposite orders, each by more than any stated margin, and it's otherwise too close to tell if one is within that margin. Signs are counted likewise. A percentage is null where the mean size is within the margin. Agreement between methods doesn't show that they're right.", "quantities": [{"quantity": "the reaction's energy, in eV", "methods_and_checks": ["Plane-wave PAW DFT. rev-vdW-DF2 made the structures and vibrations, from starts that learned potentials proposed, and r²SCAN+rVV10, optB88-vdW and RPBE are single points on those structures. optB88-vdW is close kin to rev-vdW-DF2, so their agreement shows little, and RPBE has no dispersion, so it binds large fragments too weakly. A star marks what is adsorbed. Each fragment is alone in its cell on a clean face, where a film that grows is crowded and rough. Energies are electronic, with no zero-point energy unless they say so. Against 9 binding energies of H, O and small molecules on Ru, Rh and Ir, derived from measurements, the mean absolute error was 0.33 eV (29% of the mean size) in rev-vdW-DF2, 0.49 (43%) in r²SCAN+rVV10, 0.33 (29%) in optB88-vdW and 0.29 (25%) in RPBE. In rev-vdW-DF2, all of them were too strong. RPBE's error is mostly that of NH₃ and two alkanes, which it binds too weakly or not at all. In rev-vdW-DF2, 7 differences between them of over 0.2 eV (0.61 on average) were 25% off, and 100% had the right sign. So rev-vdW-DF2 missed our pass mark (0.2 eV and 25%, with differences under 50% off and 85% right in sign). Trends between faces are barely tested. No measured case had a halogen, a precursor or a large ligand, or was on Mo or a compound."], "members": [{"member": "Ir(100)", "rev-vdW-DF2": -0.38, "r²SCAN+rVV10": -0.46, "optB88-vdW": -0.36, "RPBE": -0.45}, {"member": "Rh(100)", "rev-vdW-DF2": -0.62, "r²SCAN+rVV10": -0.7, "optB88-vdW": -0.62, "RPBE": -0.7}], "agreement": {"margin": 0.05, "all methods but RPBE": {"on_each_member's_sign": {"agree": 2, "disagree": 0}, "on_each_pair's_order": {"agree": 1, "disagree": 0}}, "all methods": {"on_each_member's_sign": {"agree": 2, "disagree": 0}, "on_each_pair's_order": {"agree": 1, "disagree": 0}}, "r²SCAN+rVV10 against rev-vdW-DF2": {"on_each_member's_sign": {"agree": 2, "disagree": 0}, "on_each_pair's_order": {"agree": 1, "disagree": 0}, "mean_difference": -0.08, "mean_absolute_difference_as_percent_of_the_mean_size": 16.0, "mean_absolute_difference_in_changes_between_members_as_percent_of_their_mean_size": 0.0}, "optB88-vdW against rev-vdW-DF2": {"on_each_member's_sign": {"agree": 2, "disagree": 0}, "on_each_pair's_order": {"agree": 1, "disagree": 0}, "mean_difference": 0.01, "mean_absolute_difference_as_percent_of_the_mean_size": 2.0, "mean_absolute_difference_in_changes_between_members_as_percent_of_their_mean_size": 8.3}, "RPBE against rev-vdW-DF2": {"on_each_member's_sign": {"agree": 2, "disagree": 0}, "on_each_pair's_order": {"agree": 1, "disagree": 0}, "mean_difference": -0.075, "mean_absolute_difference_as_percent_of_the_mean_size": 15.0, "mean_absolute_difference_in_changes_between_members_as_percent_of_their_mean_size": 4.2}}}, {"quantity": "the barrier, as the rise from the reactants to the highest of them, the top and the products, in eV", "methods_and_checks": ["Plane-wave PAW DFT. rev-vdW-DF2 made the structures and vibrations, from starts that learned potentials proposed, and r²SCAN+rVV10, optB88-vdW and RPBE are single points on those structures. optB88-vdW is close kin to rev-vdW-DF2, so their agreement shows little, and RPBE has no dispersion, so it binds large fragments too weakly. A star marks what is adsorbed. Each fragment is alone in its cell on a clean face, where a film that grows is crowded and rough. Energies are electronic, with no zero-point energy unless they say so. Against 15 barriers of small molecules on Ru, Rh, Ir and NiAl, derived from measurements (three are those of functionals that match molecular beams, one of them RPBE), the mean absolute error was 0.41 eV (46% of the mean size) in rev-vdW-DF2, 0.50 (55%) in r²SCAN+rVV10, 0.35 (39%) in optB88-vdW and 0.16 (18%) in RPBE. On average rev-vdW-DF2 put the 7 from the gas 0.56 eV (77%) too low, the 5 splittings on the surface 0.29 eV (31%) too low and the 3 recombinations 0.28 eV (22%) too high. In rev-vdW-DF2, 29 differences between them of over 0.2 eV (0.87 on average) were 58% off, and 86% had the right sign. So rev-vdW-DF2 missed our pass mark (0.2 eV and 25%, with differences under 50% off and 85% right in sign). RPBE met it. Trends between faces are barely tested. No measured case had a halogen, a precursor or a large ligand, or was on Mo or a silicide."], "members": [{"member": "Ir(100)", "rev-vdW-DF2": 1.05, "r²SCAN+rVV10": 1.13, "optB88-vdW": 1.01, "RPBE": 0.94}, {"member": "Rh(100)", "rev-vdW-DF2": 1.15, "r²SCAN+rVV10": 1.24, "optB88-vdW": 1.11, "RPBE": 1.03}], "agreement": {"margin": 0.05, "all methods but RPBE": {"on_each_member's_sign": {"agree": 2, "disagree": 0}, "on_each_pair's_order": {"agree": 1, "disagree": 0}}, "all methods": {"on_each_member's_sign": {"agree": 2, "disagree": 0}, "on_each_pair's_order": {"agree": 1, "disagree": 0}}, "r²SCAN+rVV10 against rev-vdW-DF2": {"on_each_member's_sign": {"agree": 2, "disagree": 0}, "on_each_pair's_order": {"agree": 1, "disagree": 0}, "mean_difference": 0.085, "mean_absolute_difference_as_percent_of_the_mean_size": 7.7, "mean_absolute_difference_in_changes_between_members_as_percent_of_their_mean_size": 10.0}, "optB88-vdW against rev-vdW-DF2": {"on_each_member's_sign": {"agree": 2, "disagree": 0}, "on_each_pair's_order": {"agree": 1, "disagree": 0}, "mean_difference": -0.04, "mean_absolute_difference_as_percent_of_the_mean_size": 3.6, "mean_absolute_difference_in_changes_between_members_as_percent_of_their_mean_size": 0.0}, "RPBE against rev-vdW-DF2": {"on_each_member's_sign": {"agree": 2, "disagree": 0}, "on_each_pair's_order": {"agree": 1, "disagree": 0}, "mean_difference": -0.115, "mean_absolute_difference_as_percent_of_the_mean_size": 10.5, "mean_absolute_difference_in_changes_between_members_as_percent_of_their_mean_size": 10.0}}}]}